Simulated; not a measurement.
{"step": "SiCl* → Cl* + Si*", "face": "Ru(0001)", "about": "Part of a network of reactions for the thermal atomic layer deposition of Ru on itself. The slab was cut from the crystal at rev-vdW-DF2's lattice (a = 2.711, c = 4.276 Å), and is 6.4 Å thick, with its lowest 50% of atoms held. In rev-vdW-DF2's tests of this slab with Cl, CO and an adatom, a finer k-mesh than the energies' moved an energy of adsorption by up to 0.01 eV (0.5%), a wider cell (where the site was the same) by 0.01 eV (0.6%), and more held layers by 0.07 eV (3.3%), where the percentages are of those energies' mean size.", "method": "Plane-wave PAW DFT in our DFT code. rev-vdW-DF2 made the structures and vibrations, from starts that learned potentials proposed, and r²SCAN+rVV10, optB88-vdW and RPBE are single points on those structures. optB88-vdW is close kin to rev-vdW-DF2, so their agreement shows little, and RPBE has no dispersion, so it binds large fragments too weakly. A star marks what is adsorbed. Each fragment is alone in its cell on a clean face, where a film that grows is crowded and rough. Energies are electronic, with no zero-point energy unless they say so. The slab is Ru64, with its lowest 32 atoms held, in a cell of 1.02 nm² by 22.5 Å, with a dipole correction. Its k-mesh is 2×2 shifted for structures and 3×3 shifted for energies, which are extrapolated from a Gaussian smearing of 0.2 eV. Each energy had a search for lower electronic states. rev-vdW-DF2's also tested for a magnet, and the other methods have spin only where it found one. Wavenumbers are with the slab held still, so by the reduced mass the stretch of a bond to one of its atoms is too low, by up to about half where that atom is much the lighter. Reactants and products are each at their lowest found, and apart, from runs that aren't among those timed here. Atoms count as bonded within 1.22 times the sum of their covalent radii plus 0.1 Å, and hollows of different stacking aren't told apart.", "search": "The learned potential PET-MAD began 18 scans and 40 guesses with the bonds half made, and refined the lowest, which it also tried at 24 other places. Another learned potential climbed from 32 copies of the lowest tops. DFT tried 2 of the lowest paths, and a lower one may exist. Moves between sites and conformers are taken to be faster than the step. One calculator jumped between all these structures, which is the likely cause of any warning on its trajectory's energy.", "known_errors": ["Against 15 barriers of small molecules on Ru, Rh, Ir and NiAl, derived from measurements (three are those of functionals that match molecular beams, one of them RPBE), the mean absolute error was 0.41 eV (46% of the mean size) in rev-vdW-DF2, 0.50 (55%) in r²SCAN+rVV10, 0.35 (39%) in optB88-vdW and 0.16 (18%) in RPBE. On average rev-vdW-DF2 put the 7 from the gas 0.56 eV (77%) too low, the 5 splittings on the surface 0.29 eV (31%) too low and the 3 recombinations 0.28 eV (22%) too high. In rev-vdW-DF2, 29 differences between them of over 0.2 eV (0.87 on average) were 58% off, and 86% had the right sign. So rev-vdW-DF2 missed our pass mark (0.2 eV and 25%, with differences under 50% off and 85% right in sign). RPBE met it. Trends between faces are barely tested. No measured case had a halogen, a precursor or a large ligand, or was on Mo or a silicide.", "A random 162 steps were searched again on PET-MAD alone, about three times as hard and from another seed. In rev-vdW-DF2 its top was over 0.1 eV lower (about 14% of a typical barrier) in 24, and that much higher in 11. Only 10 of the lower ones were converged saddles that lead to the products, and those were at most 0.5 eV lower.", "As a test of the program alone, VASP made r²SCAN+rVV10 single points on the same structures for 1099 steps of smaller fragments without spin. Its barriers differed from our DFT code's by a mean 0.004 eV (0.6% of their mean size), and by at most 0.03."], "outcome": "The top is a saddle that was converged on DFT's forces, with a negative curvature along its mode. DFT relaxations from its two sides gave the structures before and after it. Those could stop at 0.05 eV/Å, so either may be a shelf and no true minimum.", "top_above_the_reactants_eV": {"rev-vdW-DF2": 0.45, "r²SCAN+rVV10": 0.49, "optB88-vdW": 0.47, "RPBE": 0.75, "range": "0.30 eV, 56% of their mean size (0.04 eV without RPBE)"}, "reaction_energy_eV": {"rev-vdW-DF2": -0.36, "r²SCAN+rVV10": -0.42, "optB88-vdW": -0.31, "RPBE": 0.06, "range": "0.48 eV, 167% of their mean size (0.11 eV without RPBE)", "signs": "differ, but only by RPBE's"}, "rates": {"about": "By transition-state theory, at kT/h over the highest in free energy of the top and the two sides, with no tunnelling, diffusion or count of equivalent paths. Where two fragments meet, a constant is per site, and is to be multiplied by both coverages. The adsorbate's atoms vibrate harmonically on a rigid slab, with imaginary modes and those under 50 cm⁻¹ raised to that, which understates the entropy of what is loosely bound.", "°C": [200, 300, 400], "forward": {"rev-vdW-DF2_zero_point_change_to_the_top_eV": -0.02, "rev-vdW-DF2_prefactor_over_the_top_at_300_°C_per_s": "2.5e+12", "log10_rate_constant_per_s": {"rev-vdW-DF2": [7.8, 8.6, 9.2], "r²SCAN+rVV10": [7.3, 8.2, 8.9], "optB88-vdW": [7.6, 8.5, 9.1], "RPBE": [4.6, 6.0, 6.9], "range": [3.2, 2.6, 2.3], "range_without_RPBE": [0.5, 0.4, 0.3]}}, "backward": {"rev-vdW-DF2_zero_point_change_to_the_top_eV": -0.02, "rev-vdW-DF2_prefactor_over_the_top_at_300_°C_per_s": "1.1e+13", "log10_rate_constant_per_s": {"rev-vdW-DF2": [4.5, 6.0, 7.1], "r²SCAN+rVV10": [3.4, 5.1, 6.3], "optB88-vdW": [4.9, 6.3, 7.3], "RPBE": [5.8, 7.1, 8.0], "range": [2.4, 2.0, 1.7], "range_without_RPBE": [1.5, 1.2, 1.0]}}}, "in_rev-vdW-DF2": {"apart": {"SiCl*": "Si to 3 Ru", "Cl*": "Cl to 3 Ru", "Si*": "Si to 3 Ru"}, "along_the_path": {"before": {"eV_against_the_top_on_the_structures_mesh": -0.04, "parting_Si1–Cl2_Å": 2.25, "bonded": "Si to 3 Ru; Cl to 1 Ru"}, "top": {"eV_against_the_top_on_the_structures_mesh": 0.0, "parting_Si1–Cl2_Å": 2.53, "bonded": "Si to 3 Ru; Cl to 1 Ru"}, "after": {"eV_against_the_top_on_the_structures_mesh": -0.59, "parting_Si1–Cl2_Å": 3.52, "bonded": "Si to 3 Ru; Cl to 3 Ru"}}, "at_the_top": {"bonds_to_the_slab_Å": {"Si1–Ru(s)": [2.34, 2.34, 2.55], "Cl2–Ru(s)": [2.41]}, "own_bonds_Å": {"Si1–Cl2": 2.53}, "bader_charge_e": 0.1, "bader_charges_e": {"Si1": 0.6, "Cl2": -0.5}, "work_function_eV": {"clean": 5.3, "with_it": 5.24}, "d_band_centre_of_the_bonded_atoms_when_clean_eV": -1.46, "largest_move_of_a_slab_atom_Å": 0.12, "wavenumbers_cm-1": "101i 41 140 234 249 304", "structure_Å": "Si1 0.00 0.00 1.78; Cl2 -0.02 2.46 2.36; Ru(s) -1.46 -0.61 0.05; Ru(s) 0.00 1.85 0.03; Ru(s) 1.45 -0.60 0.05"}}, "run_times": ["a search for a fragment's poses with the learned potential PET-MAD (66 atoms): 122 s on 16 vCPUs (Intel Xeon).", "a search for a step's saddles with the learned potential PET-MAD (66 atoms): 291 s on 16 vCPUs (AMD EPYC).", "rev-vdW-DF2 search for a saddle and its ends in our DFT code, with the learned potential PET-MAD choosing the steps (66 atoms): 479 s on 16 vCPUs (Intel Xeon).", "rev-vdW-DF2 relaxation of a slab in our DFT code (64 atoms): 29 s on 16 vCPUs (AMD EPYC).", "rev-vdW-DF2 single point on a slab in our DFT code, with a search for lower electronic states, 3 runs (64 to 66 atoms): 16 to 310 s each on 16 vCPUs (AMD EPYC).", "r²SCAN+rVV10 single point on a slab in our DFT code, with a search for lower electronic states, 2 runs (64 to 66 atoms): 130 to 304 s each on 16 vCPUs (AMD EPYC, Intel Xeon).", "optB88-vdW single point on a slab in our DFT code, with a search for lower electronic states, 2 runs (64 to 66 atoms): 32 to 64 s each on 16 vCPUs (AMD EPYC).", "RPBE single point on a slab in our DFT code, with a search for lower electronic states, 2 runs (64 to 66 atoms): 24 to 41 s each on 16 vCPUs (AMD EPYC).", "searches for saddles and their ends with a learned potential, and not DFT (66 atoms): 12 s on one shared H100.", "rev-vdW-DF2 force constants of an adsorbate by finite differences in our DFT code (66 atoms): 163 s on 16 vCPUs (AMD EPYC)."]}